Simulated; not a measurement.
{"formula": "MnCo3H4", "space_group": "Pm-3m", "property": "relaxed structure and formation energy", "method": {"name": "r²SCAN", "program": "dft", "known_error": "On magnetic metals in our tests, it missed measured formation enthalpies by 0.08 eV per atom and volumes by 2% on average. Its competing phases and elements may have used any of our builds. Put on one zero, their energies agreed within 0.13 meV per atom in nine of ten, but about one magnetic run in fifty ended in another state."}, "notes": ["A learned potential took the relaxation's first steps, and DFT finished it. No distortion of lower symmetry was looked for, except any that an order of spins or orbitals brings, so the crystal may be unstable against one.", "The hull is built from a list of measured and predicted phases of these elements, in the same method. Most of those were relaxed by a learned potential and then loosely by DFT, which in a few left the potential's cell as it was.", "In our tests the cohesive energies of 22 transition metals missed by 0.4 eV per atom on average, and a compound carries its elements' errors in proportion.", "The states at the Fermi level are averaged over about 0.1 eV.", "The formation energy leaves out zero-point energy, which matters with so much hydrogen.", "A label such as H1 counts that element's sites, in the structure's order.", "Our list of phases has no other structure of this formula, so none was compared.", "r²SCAN can give a metal moments that are too large, or that the real one lacks, and can choose the wrong order.", "r²SCAN puts the magnetic metals Cr, Fe and Co too low in energy beside many of their compounds, so this crystal's energy above the hull may be too high."], "values": {"formation_energy_eV_per_atom": -0.006, "energy_above_hull_meV_per_atom": 50, "cohesive_energy_eV_per_atom": 3.35, "band_gap_eV": 0.0, "states_at_fermi_level_per_eV_per_atom": 0.24, "unenhanced_sommerfeld_coefficient_mJ_per_K2_per_mol_of_atoms": 0.57, "density_g_per_cm3": 7.54, "volume_Å3_per_atom": 6.49, "magnetic_order": "ferromagnetic", "kind_of_order_is_decided_in_this_method": true, "net_moment_μB_per_formula_unit": 7.03, "dimensions_of_bonding": 3, "is_polar": false, "nearest_neighbours_Å": {"Co–H": 1.87, "Mn–H": 1.87}, "neighbours": {"Mn": "6 H at 1.87 Å and 12 Co at 2.64 Å [MnH₆ octahedron]", "Co": "6 H at 1.87 Å, 4 Mn at 2.64 Å and 8 Co at 2.64 Å [CoH₆ octahedron]", "H1": "6 Co at 1.87 Å", "H2": "2 Mn at 1.87 Å and 4 Co at 1.87 Å"}, "shortest_distances_of_other_pairs_Å": {"Mn–Mn": 3.73}, "lowest_mixture_of_other_formulas": [{"formula": "H2", "share_of_atoms": 0.5}, {"formula": "MnCo2", "space_group": "Cmmm", "share_of_atoms": 0.375, "formation_energy_eV_per_atom": -0.151, "structure_is_from": "our own calculations"}, {"formula": "Co", "share_of_atoms": 0.125}], "energy_above_that_mixture_meV_per_atom": 50}, "structure": {"cell": {"a": 3.731}, "sites": [["Mn", "1a", 0, 0, 0], ["Co", "3c", 0, 0.5, 0.5], ["H", "1b", 0.5, 0.5, 0.5], ["H", "3d", 0.5, 0, 0]], "relaxed_in": "r²SCAN", "before_relaxation": {"source": "a calculated one from the Alexandria database", "space_group": "Pm-3m", "cell": {"a": 3.733}, "sites": [["Mn", "1a", 0, 0, 0], ["Co", "3c", 0, 0.5, 0.5], ["H", "1b", 0.5, 0.5, 0.5], ["H", "3d", 0.5, 0, 0]]}}, "notes_on_the_results": {"notes": ["Through its 6 H, Mn shares edges with 12 Co, and corners with 6 Mn (Mn–H–Mn 180°). Through its 6 H, Co shares edges with 4 Mn and 8 Co, and corners with 6 Co (Co–H–Co 180°).", "The formation energy is relative to antiferromagnetic δ-Mn (lower in r²SCAN than its usual form), ferromagnetic fcc Co (lower in r²SCAN than its usual form) and H₂ molecules.", "The relaxed crystal is itself among the listed phases, one from Alexandria."]}, "run_times": {"relaxation_and_ground_state": ["The learned potential PET-OMat, first guess at the structure, which DFT may not use (8 atoms): 7 s on 4 vCPUs (AMD EPYC).", "r²SCAN single point, 12 runs: from 7 s (8 atoms, 686 k-points, light settings) to 35 s (16 atoms, 432 k-points, spin-polarised, light settings) on 4 vCPUs (Intel Xeon), summing to 3.3 min.", "r²SCAN single point, 4 runs (spin-polarised): from 12 s (16 atoms, 432 k-points, light settings) to 25 s (32 atoms, 500 k-points) on 16 vCPUs (Intel Xeon), summing to 67 s.", "r²SCAN relaxation (8 atoms, 686 k-points, spin-polarised, 6 steps): 19 s on 4 vCPUs (Intel Xeon).", "r²SCAN relaxation, 2 runs (spin-polarised): 21 s (16 atoms, 7×7×7 k-mesh, 12 steps) and 32 s (32 atoms, 196 k-points, 8 steps) on 16 vCPUs (Intel Xeon).", "r²SCAN single point with band energies (8 atoms, 13×13×13 k-mesh, bands at 146 k-points, spin-polarised): 14 s on 4 vCPUs (Intel Xeon).", "Together these used 48 vCPU-minutes."]}}